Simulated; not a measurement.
{"formula": "Cu2GaBSe4", "space_group": "I-4", "property": "surface energy and band edges", "of": {"face": "(1 0 1)", "terminations": ["Cu, with Se at 0.40 Å beneath it as cut", "Se, with B at 0.55 Å, Se at 1.06 Å and Ga at 1.75 Å beneath it as cut"]}, "method": {"name": "r²SCAN on a slab, with HSE06 for the band edges that are marked so", "program": "dft", "known_error": "In our tests on ten faces, ionisation energies were on average 0.4 eV off in HSE06 and 0.8 in r²SCAN, and up to 1.1 and 1.7 too low (MgO), and seven faces' affinities 0.3 and 0.4 eV off on average, and up to 0.9 and 1.2; the surface energy is untested."}, "notes": ["The cut breaks 9.4 Cu–Se (2.38 to 2.43 Å) and 3.1 B–Se (2.09 Å) bonds per nm², for the two new faces together.", "The slab's two sides differ, so its energy and stress are their means, and any pair of numbers is in the order of the terminations.", "The slab is bare and stoichiometric. A learned potential (PET-OMat) chose its cut and starting positions, from which r²SCAN relaxed it, with its middle held. A reconstruction may have been missed.", "The remaining notes are on the crystal's structure and ground state.", "r²SCAN puts Cu's and Ag's filled d levels too high, so such a compound's gap is typically 0.6 to 1.1 eV too narrow, and can close."], "caution": "Some of these results are doubtful; see the notes after them.", "values": {"mean_surface_energy_J_per_m2": 0.39, "ionisation_energy_eV": [5.0, 5.3], "electron_affinity_eV": [3.7, 4.01], "ionisation_energy_hse06_eV": [5.51, 5.8], "electron_affinity_hse06_eV": [3.4, 3.69], "mean_tensile_surface_stress_averaged_over_directions_N_per_m": 0.2, "outer_atoms_move_out_from_slab_middle_A": [{"Cu": -0.81}, {"Se": -0.14}]}, "structure": {"cell": {"a": 5.434, "c": 10.452}, "sites": [["Cu", "2a", 0, 0, 0], ["Cu", "2c", 0, 0.5, 0.25], ["Ga", "2b", 0, 0, 0.5], ["B", "2d", 0, 0.5, 0.75], ["Se", "8g", 0.2204, 0.2728, 0.8635]], "relaxed_in": "r²SCAN", "starting_structure": "a calculated one, made by putting other elements into a structure from the Materials Project or the Crystallography Open Database and relaxing it with the learned potential PET-OMat", "slab": {"atoms": 40, "thickness_A": 24.1, "surface_cell": {"a": 5.43, "b": 6.49, "gamma": 114.8}}}, "ground_state": {"method": "r²SCAN", "program": "dft", "energy_above_hull_meV_per_atom": 36, "magnetic_order": "none"}, "notes_on_the_results": {"notes": ["Relaxing forms new Cu–Cu bonds of 2.63 Å.", "It moves Cu atoms by up to 1.1 Å, so the values are of a face that has rearranged, and may no longer end as it was cut.", "Another cut of this face gives 0.5 J/m², as the mean of its two sides."]}, "run_times": {"this_property": ["The learned potential PET-OMat, first guess at the structure, which DFT may not use (8 atoms): 11 s on 4 vCPUs (AMD EPYC).", "The learned potential PET-OMat, screening and relaxations of candidate slabs, 3 runs (at most 128 atoms): from 50 s (1 face) to 7.9 min (14 faces) on 16 vCPUs, summing to 10 min.", "r²SCAN single point, 14 runs: from 15 s (24 atoms, 16 k-points, cell with vacuum) to 3.8 min (72 atoms, 40 k-points, cell with vacuum) on 16 vCPUs (AMD EPYC), summing to 12 min.", "r²SCAN single point, 4 runs: from 17 s (8 atoms, 104 k-points) to 25 s (24 atoms, 6 k-points, cell with vacuum) on 4 vCPUs (AMD EPYC), summing to 83 s.", "r²SCAN single point, 4 runs: from 8 s (8 atoms, 112 k-points) to 82 s (24 atoms, 16 k-points, cell with vacuum) on 4 vCPUs, summing to 2.1 min.", "r²SCAN relaxation in a fixed cell (24 atoms, 9 k-points, cell with vacuum, 5 steps): 47 s on 4 vCPUs (AMD EPYC 9R45).", "r²SCAN relaxation in a fixed cell, 7 runs (cell with vacuum): from 22 s (24 atoms, 9 k-points, 5 steps) to 2.0 min (72 atoms, 10 k-points, 6 steps) on 16 vCPUs (AMD EPYC), summing to 5.1 min.", "r²SCAN single point with band energies, 4 runs (cell with vacuum): from 64 s (40 atoms, 16 k-points, bands at 29 k-points) to 3.3 min (72 atoms, 12 k-points, bands at 22 k-points) on 16 vCPUs (AMD EPYC), summing to 6.6 min.", "r²SCAN single point with band energies, 2 runs (8 atoms, bands at 1 k-point): 8 s (4×4×4 k-mesh) and 15 s (5×5×5 k-mesh) on 4 vCPUs (AMD EPYC).", "HSE06 single point with band energies (8 atoms, 5×5×5 k-mesh, bands at 2 k-points): 25 s on 16 vCPUs (AMD EPYC).", "HSE06 single point, 4 runs (cell with vacuum): from 33 s (24 atoms, 4 k-points) to 3.5 min (48 atoms, 6 k-points) on 16 vCPUs (AMD EPYC), summing to 5.6 min.", "Together these used 11 vCPU-hours.", "These runs were for 4 cuts of its faces together."]}}